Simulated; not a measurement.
{"formula": "Sr2VO4Cl", "space_group": "Pbcm", "property": "refractive index and optical absorption", "method": {"name": "r²SCAN by independent particles, moved to HSE06's gap, without excitons, local fields, phonons or spin–orbit coupling", "program": "dft", "known_error": "In our tests on 54 crystals with direct gaps over 1.2 eV, it missed the refractive index measured below the gap by 3% on average, while Abbe numbers were about a quarter too high, and absorption near the edge was often only half the measured."}, "notes": ["The onsets share the error of HSE06's gap. In our tests on 35 oxides of early transition metals to which it gave over 4 eV, HSE06's gap was always wider than the measured one, mostly an edge of absorption, by 1.0 eV on average.", "Coordinates of k are in the reciprocal axes of the conventional cell.", "The remaining notes are on the crystal's structure and ground state.", "In our tests on thirteen oxides of pentavalent V, the gap in r²SCAN was from 13% narrower than the measured one to 30% wider, and more often wider."], "structure": {"cell": {"a": 6.554, "b": 7.505, "c": 11.493}, "sites": [["Sr", "4c", 0.1242, 0.25, 0], ["Sr", "4d", 0.364, 0.5335, 0.25], ["V", "4c", 0.6272, 0.25, 0], ["O", "8e", 0.2168, 0.5738, 0.0293], ["O", "8e", 0.4716, 0.2259, 0.619], ["Cl", "4d", 0.0121, 0.8118, 0.25]], "relaxed_in": "r²SCAN", "starting_structure": "a calculated one from the Materials Project"}, "values": {"refractive_index_at_long_wavelengths": 1.83, "electronic_permittivity": 3.34, "refractive_index_at_589_nm": 1.86, "refractive_index_at_589_nm_by_polarisation": {"along a": 1.88, "along b": 1.84, "along c": 1.86}, "birefringence_at_long_wavelengths": 0.037, "birefringence_at_589_nm": 0.04, "abbe_number": 35, "onset_of_direct_absorption_at_1_per_μm_eV": 5.37, "onset_above_band_gap_eV": 0.07, "onset_of_direct_absorption_at_10_per_μm_eV": 5.59, "direct_absorption_at_589_nm_per_μm": 0, "efficiency_of_an_ideal_solar_cell_0.5_μm_thick_by_direct_absorption_percent": 0.0}, "ground_state": {"method": "r²SCAN", "program": "dft", "energy_above_hull_meV_per_atom": 0, "magnetic_order": "none"}, "notes_on_the_results": {"notes": ["Every transition is moved up by 1.13 eV, which makes the least direct gap 5.30 eV, as in HSE06. That is also its band gap.", "The transition across r²SCAN's least direct gap, at the zone-boundary point k = (0.5, 0, 0), is weak: its Kane energy 2|p|²/m is 0.18 eV, as a mean over polarisations (0.00 along a, 0.55 along b and 0.00 along c). The first transition at that point whose mean Kane energy is 1 eV or more lies 0.89 eV higher.", "Some polarisation reaches 1 per μm at 5.31 eV, and at 5.46 eV all of them do, a spread of 0.15 eV. By axis, it is first reached at 5.46 eV along a, 5.31 eV along b and 5.39 eV along c.", "Up to 12 eV, the mean ε₂, smoothed, has peaks of 3.6 at 5.9 eV, 3.4 at 7.5 eV, 4.6 at 8.6 eV and 4.0 at 10.0 eV."]}, "run_times": {"this_property": ["HSE06 single point with band energies (32 atoms, 12 k-points, bands at 6 k-points): 43 s on 16 vCPUs (AMD EPYC).", "r²SCAN single point with independent-particle optics, 2 runs (32 atoms, 36 k-points): 56 s (1 k-point for the optics, 121 empty bands) and 18 min (172 empty bands) on 4 vCPUs (AMD EPYC).", "Together these used 87 vCPU-minutes."]}}